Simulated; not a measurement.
{"formula": "Ag2Ga2Sn", "space_group": "P4/mbm", "property": "Bader charges", "method": {"name": "r²SCAN, with Bader's analysis of the density", "program": "our DFT code", "known_error": "In our tests on over 100 crystals, our DFT code's and VASP's mean charges of an element differed by 0.01 e in the median, and by about 0.3 e at most, in perchlorates, where our DFT code's match a calculation with all the electrons."}, "notes": ["A Bader charge is not an oxidation state: in a salt it's usually smaller, and in an alloy it also counts how the atoms share the space.", "Our own script averages the atoms' charges, and gives any maximum of the density on a bond between two like atoms of a non-metal or metalloid to those atoms.", "Electrons between the atoms, as in an electride, count as an atom's unless the density has a maximum there.", "The values leave out spin–orbit coupling.", "The remaining notes are on the crystal's structure and ground state.", "r²SCAN puts grey tin, the reference for Sn, about 0.1 eV per atom too far below white tin, the metal (against the real difference in Mehl et al., arXiv:2010.07168). So a metal's formation energy can be about 0.1 eV too high for each Sn atom, as our fit to measured intermetallics also finds, with a wide scatter. That changes its energy above the hull only where elemental Sn is a competing phase."], "values": {"mean_charges_e": {"Ag": -0.24, "Ga": 0.18, "Sn": 0.11}, "mean_basin_volumes_Å3": {"Ag": 19.2, "Ga": 17.3, "Sn": 24.8}}, "structure": {"cell": {"a": 7.97, "c": 3.081}, "sites": [["Ag", "4g", 0.1279, 0.6279, 0], ["Ga", "4h", 0.3294, 0.8294, 0.5], ["Sn", "2a", 0, 0, 0]], "relaxed_in": "r²SCAN", "starting_structure": "a calculated one from the Alexandria database"}, "ground_state": {"method": "r²SCAN", "program": "our DFT code", "energy_above_hull_meV_per_atom": 161, "magnetic_order": "none"}, "run_times": {"this_property": ["Our DFT code, r²SCAN single point with Bader charges (10 atoms, 450 k-points): 43 s on 4 vCPUs (Intel Xeon)."]}}